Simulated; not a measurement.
{"formula": "RbCoF3", "space_group": "Pm-3m", "property": "a calculation that gave no result", "of": "the electronic and static permittivities, Born charges and optical vibrations at Γ", "method": {"name": "the dielectric response, starting from the crystal as relaxed in HSEsol", "program": "our DFT code", "in_general": "Perturbation theory gives the electronic permittivity and, except in most magnets, the Born charges. Where it can't take the ground state's functional, another stands in. Harmonic vibrations give the ions' part. Against measurements, r²SCAN's electronic permittivity was typically 5% off (HSE06's 2%), at worst 31% high or 66% low, and the top frequency 3%. Across 120 crystals, r²SCAN's static permittivity was typically 4% off below 20, and 21% above. Our DFT code gives the electrons' response and force constants. A repeat uses VASP. Our own scripts take slopes where runs give only forces or Berry phases, impose symmetry and sum rules, find the modes, and apply Gonze and Lee's formulas."}, "notes": ["Its times may leave out other runs that it had begun."], "structure": {"cell": {"a": 4.08}, "sites": [["Rb", "1a", 0, 0, 0], ["Co", "1b", 0.5, 0.5, 0.5], ["F", "3c", 0, 0.5, 0.5]], "relaxed_in": "HSEsol", "starting_structure": "a calculated one from the Materials Cloud three-dimensional crystals database, as copied in the data set Massive Atomic Diversity"}, "notes_on_the_results": {"notes": ["It stopped with an error."]}, "run_times": {"this_calculation": ["Our DFT code, HSEsol DFPT Γ-point phonons with their ground state, stopped by an error (10 atoms, 3×3×3 k-mesh, spin-polarised): 16 s on 16 vCPUs (AMD EPYC).", "Our DFT code, HSEsol single point (10 atoms, 3×3×3 k-mesh, spin-polarised): 2.0 min on 16 vCPUs (Intel Xeon).", "Together these used 37 vCPU-minutes."]}}